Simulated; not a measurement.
{"formula": "CsBaFe3F12", "space_group": "C2/c", "property": "orbital make-up of the electronic states", "method": {"name": "r²SCAN+U (U = 2.5 eV on Fe), with Löwdin's projections of the states", "program": "our DFT code", "known_error": "In our tests on eleven compounds of Cr to Ni, VASP's U, which acts on other orbitals than our DFT code's, gave the d states 1 to 9 points more of the valence edge, in one made the lowest empty state another band's, and moved the d states' centre up by up to 0.4 eV and the anion's p down by up to 0.6 in the five where those were compared, while another choice of orbitals often changes a share by 10 to 60% of itself."}, "notes": ["Our DFT code projects the states on free atoms' orbitals, made orthogonal by Löwdin's method, and our own script averages over energy, so counts and shares are approximate.", "A shell's centre is the mean energy of the middle 80% of its filled states, over all its element's atoms, and its marks are the means around their 10% and 90% points. Its count includes its share of the bonds, so a formally empty shell has one too.", "What a shell has below the lowest energy that is counted, as in the 2s bands of N, O and F, is left out, so its count can be short.", "Energies are from the valence-band top, and states are counted down to −12 eV, or −17 for Cs 5p and Ba 5p. A shell may have gaps between its marks, so its centre is a mean and needn't be a level. Weight in a distant band can pull a mark far out, and the centre too.", "The U lowers the filled states of the shell that it acts on and raises the empty ones, so these figures depend on its size.", "The shares of the highest filled and the lowest empty state are means over any states that are degenerate with them. Those within 0.3 eV can differ, since a flatter band nearby can outweigh that state.", "The rest of the states lies in shells that aren't named, such as most elements' outer s, or in no orbital, as between the atoms. Most metals' empty p shells aren't projected on, so their neighbours' counts and shares take in part of that weight.", "The empty d shell of Ba is projected on for the shares, and not for the counts.", "The empty d shell of Cs isn't projected on, so the other atoms' shares take in part of that weight.", "The d shell of Ba is wide enough to take in part of the neighbours' states, so its weight in the filled states can be too high.", "These states are calculated without spin–orbit coupling, which would split Ba 5p and Cs 5p.", "The remaining notes are on the crystal's structure and ground state.", "A non-collinear magnetic order, of which none was calculated, may be lower.", "In our tests on five chlorides and bromides, the gap in r²SCAN with a U was up to 1.5 eV too narrow. We have tested no fluoride, whose gap may be several eV too narrow.", "r²SCAN+U can choose the wrong magnetic order, or give one to a crystal that really has none."], "values": {"filled_shells": {"Cs 5p": {"electrons_per_atom": 6.0, "centre_eV": -4.92, "lower_mark_eV": -5.0, "upper_mark_eV": -4.4}, "Ba 5p": {"electrons_per_atom": 6.0, "centre_eV": -9.19, "lower_mark_eV": -9.3, "upper_mark_eV": -8.4}, "Fe 3d": {"electrons_per_atom": 5.5, "centre_eV": -5.25, "lower_mark_eV": -6.7, "upper_mark_eV": -1.5}, "F 2p": {"electrons_per_atom": 5.7, "centre_eV": -2.36, "lower_mark_eV": -4.9, "upper_mark_eV": -1.0}}, "shares_within_0.3_eV_of_the_valence_band_top_percent": {"F 2p": 71, "Fe 3d": 26, "the rest": 3}, "shares_within_0.3_eV_of_the_conduction_band_bottom_percent": {"Fe 3d": 92, "F 2p": 7, "the rest": 1}, "shares_of_the_highest_filled_state_percent": {"F 2p": 72, "Fe 3d": 25, "Ba 5d": 1, "the rest": 2}, "shares_of_the_lowest_empty_state_percent": {"Fe 3d": 94, "F 2p": 5}}, "structure": {"cell": {"a": 17.507, "b": 10.051, "c": 14.968, "beta": 124.74}, "sites": [["Cs", "8f", 0.1161, 0.1027, 0.4668], ["Ba", "8f", 0.1291, 0.3684, 0.0009], ["Fe", "8f", 0.0923, 0.1829, 0.7241], ["Fe", "8f", 0.098, 0.4452, 0.2356], ["Fe", "8f", 0.2234, 0.1312, 0.2728], ["F", "4e", 0, 0.3878, 0.25], ["F", "4e", 0, 0.8745, 0.25], ["F", "8f", 0.001, 0.1634, 0.9257], ["F", "8f", 0.02, 0.4091, 0.0845], ["F", "8f", 0.0457, 0.3702, 0.6993], ["F", "8f", 0.1249, 0.0031, 0.2327], ["F", "8f", 0.1442, 0.2646, 0.2747], ["F", "8f", 0.1749, 0.1577, 0.126], ["F", "8f", 0.1729, 0.5016, 0.3803], ["F", "8f", 0.1773, 0.2023, 0.8777], ["F", "8f", 0.1803, 0.2361, 0.6909], ["F", "8f", 0.1956, 0.4832, 0.2122], ["F", "8f", 0.2221, 0.3981, 0.578]], "relaxed_in": "r²SCAN+U (U = 2.5 eV on Fe)", "starting_structure": "a measured one from the Crystallography Open Database"}, "ground_state": {"method": "r²SCAN+U", "program": "our DFT code", "energy_above_hull_meV_per_atom": 2, "magnetic_order": "antiferromagnetic"}, "notes_on_the_results": {"notes": ["The highest energy at which Cs 5p holds most of the states is −4.81 eV, with no empty range between that and the next filled states. The highest energy at which Ba 5p holds most of the states is −9.11 eV, and the next band begins 2.00 eV above that."]}, "run_times": {"this_property": ["Our DFT code, r²SCAN+U single point with density of states, 2 runs (136 atoms, 3×3×3 k-mesh, 96-point k-mesh for the density of states, spin-polarised): 46 to 53 min each on 32 vCPUs (Intel Xeon).", "Of these, the runs added for the analysis of the shells (methods run: r²SCAN+U) used 25 vCPU-hours.", "Of these, the runs added for the analysis of the band edges (methods run: r²SCAN+U) used 28 vCPU-hours.", "A calculation may also rest on runs that weren't added for it."]}}